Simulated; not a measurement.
{"formula": "Cs3Tb2DyS6", "space_group": "C2/m", "property": "point defect", "of": {"defect": "Mg on Dy's site"}, "method": {"name": "r²SCAN+rVV10 supercell at one k-point, searched from several starting structures in PBEsol, corrected for its size, and set against HSE06's band edges", "program": "VASP 6.6.1, with our DFT code for the band edges and the permittivity, and pydefect 0.10.1 for the correction", "known_error": "Twenty-four acceptors' levels were 0.26 eV from measured ones on average, and mostly too deep, and localised holes were up to 0.8 eV too deep; formation energies were 0.5 eV off for Schottky and Frenkel pairs, nearly all in halides, and a like calculation of neutral oxygen vacancies was 0.8 eV off."}, "notes": ["Charges from +3 to −1 were calculated, in a supercell of 48 atoms whose images lie 11.7 Å apart. There, at one mean-value k-point, away from Γ, VASP relaxed 14 defect structures with PBEsol, and then, with r²SCAN+rVV10, the best at each charge that the defect held. A relaxation stops, often at its first step in the second functional, once it is predicted to gain under 4 meV more in the first or 8 meV in the second, and that gain is counted. One that runs out of steps may have up to 50 meV left. The size correction (after Kumagai and Oba) uses a static permittivity of 8.8 to 13.4 by axis.", "The remaining notes are on the crystal's structure and ground state.", "Tb and Dy are calculated as trivalent, with their 4f electrons held in the core, so those moments and levels are left out. Their PAW files are pslibrary's, regenerated with an added f projector that was set by agreement with VASP.", "The gap in r²SCAN+rVV10 is usually too narrow, but the 4f levels that are left out, above all Pr's and Tb's, can really lie inside a wide gap, and make the real one narrower still."], "caution": "Some of these results are doubtful; see the notes after them.", "structure": {"cell": {"a": 7.043, "b": 12.2, "c": 8.36, "beta": 106.31}, "sites": [["Cs", "2a", 0, 0, 0], ["Cs", "4g", 0, 0.3331, 0], ["Tb", "4h", 0, 0.1666, 0.5], ["Dy", "2d", 0, 0.5, 0.5], ["S", "4i", 0.2291, 0, 0.6835], ["S", "8j", 0.2271, 0.334, 0.6833]], "relaxed_in": "r²SCAN+rVV10", "starting_structure": "a calculated one from the Alexandria database"}, "values": {"host_band_gap_eV": 2.99, "stable_charges": [1, 0, -1], "further_charges_may_be_stable": true, "transition_levels": [{"charges": "+1/0", "above_valence_band_eV": 0.51, "below_conduction_band_eV": 2.48}, {"charges": "0/-1", "above_valence_band_eV": 0.64, "below_conduction_band_eV": 2.35, "kind": "hole localised at the defect"}], "formation_energy_with_fermi_level_at_valence_band_top_eV": {"+1": 1.01, "0": 1.52, "-1": 2.16}, "formation_energy_with_fermi_level_in_mid_gap_eV": 0.67, "growth_for_these_energies": {"favours_the_defect": "most", "chemical_potentials_from_elements_at_0_K_eV": {"Mg": -3.13, "Dy": -6.03}, "in_equilibrium_with": ["solid CsDyS₂ from the Materials Project", "solid Cs₂S₃ from the Materials Project", "solid MgS from the Materials Project", "solid Cs₂Mg₃S₄ (structure by analogy)"]}, "unpaired_electrons_outside_4f_shells": {"+1": 0, "0": 1, "-1": 0}, "capture_of_a_carrier": {"charge_before": 0, "captures": "electron", "zero_phonon_line_eV": 2.35, "relaxation_energy_eV": 0.82, "mean_phonon_energy_meV": 25, "huang_rhys_factor": 32.6, "classical_barrier_to_nonradiative_capture_eV": 0.71, "emission_peak_if_radiative_eV": 1.53, "emission_width_at_300_K_eV": 0.5}}, "ground_state": {"method": "r²SCAN+rVV10", "program": "our DFT code", "energy_above_hull_meV_per_atom": 3, "magnetic_order_without_4f_moments": "none"}, "notes_on_the_results": {"notes": ["Aligned by the mean electrostatic potential, HSE06's valence-band top lies 0.37 eV below r²SCAN+rVV10's, and its conduction-band bottom 0.22 eV above r²SCAN+rVV10's, whose gap is 2.40 eV with the supercell's settings. The 4f electrons of Tb and Dy are held in the core, so any band edge, level or trapping that they would bring is left out. Unless it is said below, a deep level stays put while those edges move, so its depth changes by that edge's shift.", "At the level (0/−1) the hole is localised on a pair of S that were 3.73 Å apart. Its energy is taken from the orbital that it empties, in the distorted cell with that orbital filled, since r²SCAN would spread it out, and moves with the valence-band top from r²SCAN to HSE06.", "At a charge of −1, it has 6 S at 2.73 to 2.77 Å, where Dy had 6 S at 2.76 Å. At a charge of +1, it has 6 S at 2.48 to 2.83 Å, where Dy had 6 S at 2.76 Å, and lies 0.5 Å off the site, and 2 S atoms have moved 0.8 Å towards the defect's site, and two S have formed a bond of 2.14 Å. At a charge of +2, with one unpaired electron and 81% of the atoms' spin on two S, it has 4 S at 2.39 to 2.45 Å, where Dy had 6 S at 2.76 Å (of which 2 S are now 3.40 to 3.46 Å away), and lies 0.9 Å off the site, and one S atom has moved 1.8 Å towards the defect's site, and two S have formed a bond of 2.06 Å. At a charge of 0 the defect has the localised hole. It is shared by two S, which close from 3.73 to 3.21 Å and hold 40% of its orbital each.", "These energies put the crystal 3 meV per atom above its competing phases of other formulas, which is within the functional's error, so it is taken as level with them, which narrows the chemical potentials' range or fixes them.", "At a charge of 0 the defect can capture an electron from the conduction-band bottom, which frees 2.35 eV. The atoms then move, by 3.7 amu^½ Å in mass-weighted distance, and give 0.82 eV to phonons, so the emission peaks at 1.53 eV. Of that relaxation, 0.22 eV is the correction for the cell's size, mostly for the ions' polarisation beyond it. The motion and its forces are only those within the cell. By the forces that set off that motion, the phonons' mean energy is 25 meV, and so the Huang–Rhys factor is 33. That makes the band 0.34 eV wide at half its height in the cold, and 0.50 eV at 300 K. The two states' parabolas cross 0.71 eV up, which is the classical barrier to capture without light. Any error in HSE06's gap passes into these energies. Stiff modes rule the phonons' mean energy, so the Huang–Rhys factor is a lower bound. In our tests in GaN, this method's emission peaks were 0.15 to 0.9 eV too low.", "At a charge of +2 the last hole lies on the host, is repelled by the defect, and is bound by less than the valence-band top moves from r²SCAN to HSE06, so that charge isn't counted. Whether a charge more positive than +1 is stable isn't known, since that turns on an energy that this method can't give.", "These numbers aren't settled, and are only for information. With the Fermi level at the valence-band top, the formation energy came out at 0.96 eV at a charge of +2. Counted from the valence-band top, the runs put the level (+2/+1) at 0.05 eV.", "With the Fermi level less than 0.83 eV below the conduction-band bottom its energy is below zero, so it would form until it had pushed the Fermi level back.", "The charge 0 is stable by only 0.06 eV, which is within this method's error, so it may not be stable at all. This Mg has no valence electron left to give once the defect's charge is −1, so at +1 the further holes are on the host's atoms. Only the nearest neighbours are listed, so longer bonds may be left out. HSE06 often makes so wide a gap too narrow, by a few tenths of an eV or, in the widest, by over 2 eV, so levels may lie further from one edge or both than is given, and one just inside the true gap may be missed. The edges' error also passes into the formation energies of charged states, and of those with a shallow or localised carrier."]}, "run_times": {"this_property": ["Our DFT code, r²SCAN single point, 2 runs (12 atoms): 14 s (30 k-points) and 31 s (108 k-points) on 4 vCPUs (Intel Xeon).", "Our DFT code, r²SCAN single point with band energies, 2 runs (12 atoms, 30 k-points): 10 s (bands at 51 k-points) and 17 s (bands at 77 k-points) on 16 vCPUs (Intel Xeon).", "Our DFT code, r²SCAN single point with band energies, 2 runs (12 atoms): 23 s (4×4×4 k-mesh, bands at 4 k-points) and 28 s (30 k-points, bands at 36 k-points) on 4 vCPUs (Intel Xeon).", "Our DFT code, HSE06 single point with band energies (12 atoms, 30 k-points, bands at 3 k-points): 3.1 min on 16 vCPUs (Intel Xeon).", "Our DFT code, r²SCAN DFPT Γ-point phonons, permittivity and Born charges with their ground state (12 atoms, 48 k-points, 4×4×4 k-mesh for the field's response in a reduced basis, 288-point k-mesh for the sum of the electric susceptibility): 9.8 min on 16 vCPUs (Intel Xeon).", "pydefect, finite-size charge corrections, 19 runs: 1 to 2 s each on 4 vCPUs (AMD EPYC), summing to 23 s.", "Its runs, timed or not, include those on the perfect crystal, and any on an element, but not those behind its hull of competing phases."]}}